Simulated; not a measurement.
{"series": "adsorption of a growth species, as the reaction changes (crystal: GaP; face: (001)-2×2; cover: H)", "what_changes": "the reaction", "about": "These values are gathered from the members' own records, and the series may have further members that aren't given here. A pair of members is compared in the methods that have both. The methods disagree on it if two put it in opposite orders, each by more than any stated margin, and it's otherwise too close to tell if one is within that margin. Signs are counted likewise. A percentage is null where the mean size is within the margin. Agreement between methods doesn't show that they're right.", "quantities": [{"quantity": "the adsorption energy, in eV", "methods_and_checks": ["Plane-wave PAW DFT on slabs in VASP 6.6.1, with no zero-point terms. A learned potential proposed the structures, r²SCAN+rVV10 converged them, and any other method is a single point on those. This sort of step hasn't been checked against measurements. Where 17 of our saddles' energies from the gas were set against experiments, mostly for small molecules on silicon and metals, r²SCAN+rVV10 was off by 0.38 eV on average (70% of their mean size), and too low in 16. On the same structures the error was 0.30 eV (55%) in rev-vdW-DF2, 0.28 eV (51%) in RPBE. These checks, and any counts of repeated searches, are from calculations in our DFT code, another code. On our DFT code's structures for 81 cases, VASP's barriers and energies differed from that code's by a mean 0.016 eV in r²SCAN+rVV10 (1.4% of their mean size), by 0.009 eV or less in HSE06-D3(BJ) and RPBE (under 1%), and by 0.031 eV in rev-vdW-DF2 (3%). In the 38 quickest of 64 cases that were repeated whole, r²SCAN+rVV10's values differed by a median 0.013 eV (1%). But three of those searches ended with another path or site, and had values up to fourfold, or 1.5 eV, apart. RPBE has no dispersion term, so can put a state that dispersion binds, as it does a large adsorbed molecule, far too high. The methods' agreement is therefore also counted without it."], "members": [{"member": "As₂(g) → As₂*", "note": "Its own record lists a doubt. It opens a bond of the surface's as it binds.", "r²SCAN+rVV10": -2.53, "HSE06-D3(BJ)": -2.8, "rev-vdW-DF2": -2.28, "RPBE": -1.54}, {"member": "As₄(g) → As₄*", "r²SCAN+rVV10": -0.55, "HSE06-D3(BJ)": -0.9, "rev-vdW-DF2": -0.52, "RPBE": 0.3}, {"member": "GaCH₃(g) → GaCH₃*", "note": "Its own record lists a doubt. It opens a bond of the surface's as it binds.", "r²SCAN+rVV10": -2.55, "HSE06-D3(BJ)": -2.57, "rev-vdW-DF2": -2.15, "RPBE": -1.68}, {"member": "GaCl(g) → GaCl*", "note": "Its own record lists a doubt. It opens a bond of the surface's as it binds.", "r²SCAN+rVV10": -1.64, "HSE06-D3(BJ)": -1.69, "rev-vdW-DF2": -1.22, "RPBE": -0.76}, {"member": "InCH₃(g) → InCH₃*", "note": "Its own record lists a doubt. It opens a bond of the surface's as it binds.", "r²SCAN+rVV10": -2.06, "HSE06-D3(BJ)": -2.14, "rev-vdW-DF2": -1.72, "RPBE": -1.2}, {"member": "InCl(g) → InCl*", "note": "Its own record lists a doubt. It opens a bond of the surface's as it binds.", "r²SCAN+rVV10": -1.13, "HSE06-D3(BJ)": -1.23, "rev-vdW-DF2": -0.76, "RPBE": -0.27}, {"member": "P₂(g) → P₂*", "note": "Its own record lists a doubt. It opens a bond of the surface's as it binds.", "r²SCAN+rVV10": -2.21, "HSE06-D3(BJ)": -2.48, "rev-vdW-DF2": -2.07, "RPBE": -1.36}], "agreement": {"margin": 0.03, "all methods but RPBE": {"on_each_member's_sign": {"agree": 7, "disagree": 0}, "on_each_pair's_order": {"agree": 20, "disagree": 0, "too_close_to_tell": 1}}, "all methods": {"on_each_member's_sign": {"agree": 6, "disagree": 1}, "on_each_pair's_order": {"agree": 20, "disagree": 1}}, "HSE06-D3(BJ) against r²SCAN+rVV10": {"on_each_member's_sign": {"agree": 7, "disagree": 0}, "on_each_pair's_order": {"agree": 20, "disagree": 0, "too_close_to_tell": 1}, "mean_difference": -0.163, "mean_absolute_difference_as_percent_of_the_mean_size": 9.0, "mean_absolute_difference_in_changes_between_members_as_percent_of_their_mean_size": 17.3}, "rev-vdW-DF2 against r²SCAN+rVV10": {"on_each_member's_sign": {"agree": 7, "disagree": 0}, "on_each_pair's_order": {"agree": 20, "disagree": 0, "too_close_to_tell": 1}, "mean_difference": 0.279, "mean_absolute_difference_as_percent_of_the_mean_size": 15.4, "mean_absolute_difference_in_changes_between_members_as_percent_of_their_mean_size": 19.3}, "RPBE against r²SCAN+rVV10": {"on_each_member's_sign": {"agree": 6, "disagree": 1}, "on_each_pair's_order": {"agree": 20, "disagree": 0, "too_close_to_tell": 1}, "mean_difference": 0.88, "mean_absolute_difference_as_percent_of_the_mean_size": 48.6, "mean_absolute_difference_in_changes_between_members_as_percent_of_their_mean_size": 5.2}}}]}